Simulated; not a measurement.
{"formula": "Mn4FeRh5", "space_group": "P4/mmm", "property": "magnetic moments under pressure", "method": {"name": "r²SCAN, from cells of slightly less and more volume with the shape and atoms relaxed, at 0 K", "program": "dft", "known_error": "In our tests of r²SCAN on three strongly magnetic metals, the net moment's fall with pressure was within 12% of the measured one in two of them, but three times too small in YFe₂, and in 29 crystals whose d ln m/d ln V was 1 or more, another meta-GGA found no magnetic order in half, and typically differed by a factor of two in the rest."}, "notes": ["r²SCAN can give V, Cr or Mn moments that are too large, or that the real metal lacks, and may then make it far too soft. In one test, on ten metals in which a third or more of the atoms were of those elements and had at least 1 μB, three bulk moduli were 24 to 43% below the measured ones, and the rest within 18%.", "The remaining notes are on the crystal's structure and ground state.", "r²SCAN puts the magnetic metals Cr, Fe and Co too low in energy beside many of their compounds, so one that has been made can seem unstable, most of all where that element is among its competing phases.", "r²SCAN can give a metal moments that are too large, or that the real one lacks, and can choose the wrong order.", "r²SCAN's large moments on Mn made several metals' volumes over 5% too large in our tests."], "caution": "The crystal's structure or ground state is in some doubt; see the notes after the results.", "values": {"log_moment_slope_with_log_volume": 0.3, "hydrostatic_bulk_modulus_GPa": 188}, "structure": {"cell": {"a": 3.021, "c": 15.129}, "sites": [["Mn", "2g", 0, 0, 0.2005], ["Mn", "2g", 0, 0, 0.4], ["Fe", "1a", 0, 0, 0], ["Rh", "1d", 0.5, 0.5, 0.5], ["Rh", "2h", 0.5, 0.5, 0.0961], ["Rh", "2h", 0.5, 0.5, 0.3005]], "relaxed_in": "r²SCAN", "starting_structure": "a guess, made by putting other elements into another crystal's structure, and relaxing or resizing it with learned potentials"}, "ground_state": {"method": "r²SCAN", "program": "dft", "energy_above_hull_meV_per_atom": 6, "magnetic_order": "ferromagnetic"}, "notes_on_the_results": {"notes": ["With 2% less and more volume (steps of 0.02 in ln V), and the shape and atoms relaxed, in the same magnetic order, the pressure changes by +3.99 and −3.55 GPa, which is a bulk modulus of 188 GPa. Each 1% of volume changes a by 0.32% and c by 0.36%.", "The integral of the spin density's size, which is 2.28 μB per atom, changes by −0.57% when squeezed and by +0.64% when stretched, so d ln m/d ln V is 0.30. The net moment changes by −0.094 and +0.118 μB per formula unit.", "The remaining notes are on the crystal's structure and ground state.", "The ground state leaves out spin–orbit coupling, which is strong on Rh, and can change or remove the moments, and with them the order and any gap."]}, "run_times": {"this_property": ["r²SCAN relaxation in a fixed cell, 5 runs (10 atoms, 676 k-points, spin-polarised): from 13 s (1 step) to 25 s (2 steps) on 16 vCPUs, summing to 93 s."]}}